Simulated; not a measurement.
{"formula": "Sr4Zn3In", "space_group": "Pmm2", "property": "Bader charges", "method": {"name": "r²SCAN, with Bader's analysis of the density", "program": "our DFT code", "known_error": "In our tests on over 100 crystals, our DFT code's and VASP's mean charges of an element differed by 0.01 e in the median, and by about 0.3 e at most, in perchlorates, where our DFT code's match a calculation with all the electrons."}, "notes": ["Sites are numbered by element in the order of the structure's list, and are given only where an element's atoms differ by 0.05 e or more.", "A Bader charge is not an oxidation state: in a salt it's usually smaller, and in an alloy it also counts how the atoms share the space.", "Our own script averages the atoms' charges, and gives any maximum of the density on a bond between two like atoms of a non-metal or metalloid to those atoms.", "Electrons between the atoms, as in an electride, count as an atom's unless the density has a maximum there."], "values": {"mean_charges_e": {"Sr": 1.26, "Zn": -1.21, "In": -1.41}, "charges_of_unlike_sites_e": {"Zn1": -1.2, "Zn2": -1.18, "Zn3": -1.24}, "mean_basin_volumes_Å3": {"Sr": 24.5, "Zn": 38.7, "In": 46.1}}, "structure": {"cell": {"a": 4.77, "b": 4.614, "c": 11.829}, "sites": [["Sr", "1a", 0, 0, 0], ["Sr", "1b", 0, 0.5, 0.4957], ["Sr", "1c", 0.5, 0, 0.7042], ["Sr", "1d", 0.5, 0.5, 0.2158], ["Zn", "1a", 0, 0, 0.3042], ["Zn", "1b", 0, 0.5, 0.7917], ["Zn", "1c", 0.5, 0, 0.4065], ["In", "1d", 0.5, 0.5, 0.9162]], "relaxed_in": "r²SCAN", "starting_structure": "a calculated one from the Alexandria database"}, "ground_state": {"method": "r²SCAN", "program": "our DFT code", "energy_above_hull_meV_per_atom": 39, "magnetic_order": "none"}, "run_times": {"this_property": ["Our DFT code, r²SCAN single point with Bader charges (8 atoms, 336 k-points): 43 s on 4 vCPUs (AMD EPYC)."]}}